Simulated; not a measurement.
{"formula": "Cd2TeS", "space_group": "P3m1", "property": "infrared spectrum", "method": {"name": "r²SCAN+rVV10, from the harmonic vibrations at Γ and the Born charges, with the response to a field in r²SCAN", "program": "dft", "known_error": "In our tests of r²SCAN on 200 measured infrared and Raman lines of 41 crystals, half of the frequencies were within 1.6% and nine in ten within 7%, soft ones worst, but no intensity was compared with a measurement."}, "notes": ["By symmetry, the optical modes are 3A1 + 3E, seen in both Raman and infrared spectra.", "Only a few kinds of bond are examined in naming a mode's motion, so it may also stretch others.", "The lines are at their harmonic, transverse frequencies. Stability away from Γ wasn't calculated. Intensities are areas, averaged over directions and for a mole of the formula as it's written. A relative one has the largest as 100. Brackets give the direction of the field that is absorbed. Only the main shares of the kinetic energy are given.", "The remaining notes are on the crystal's structure and ground state.", "The ground state's two gaps alone don't show whether spin–orbit coupling has inverted the bands.", "With spin–orbit coupling a gap in r²SCAN+rVV10 is usually too narrow, unless the bands are inverted, so it needn't be nearer the real one than the gap without."], "caution": "Some of these results are doubtful; see the notes after them.", "structure": {"cell": {"a": 4.366, "c": 7.169}, "sites": [["Cd", "1a", 0, 0, 0], ["Cd", "1b", "1/3", "2/3", 0.447], ["Te", "1a", 0, 0, 0.6059], ["S", "1b", "1/3", "2/3", 0.0943]], "relaxed_in": "r²SCAN+rVV10", "starting_structure": "a calculated one from the Materials Project"}, "values": {"infrared_active_lines": 6, "strongest_line_cm-1": 208, "its_intensity_km_per_mol": 412, "total_intensity_km_per_mol": 882, "highest_polar_longitudinal_frequency_cm-1": 288, "lines": [{"frequency_cm-1": 30, "symmetry": "E (⊥ c)", "relative_intensity": 0, "raman_active": true, "kinetic_energy": "Cd 72%, Te 18%"}, {"frequency_cm-1": 122, "symmetry": "A1 (∥ c)", "relative_intensity": 5, "raman_active": true, "kinetic_energy": "Cd 95%"}, {"frequency_cm-1": 148, "symmetry": "A1 (∥ c)", "relative_intensity": 23, "raman_active": true, "kinetic_energy": "Te 65%, Cd 35%"}, {"frequency_cm-1": 152, "symmetry": "E (⊥ c)", "relative_intensity": 35, "raman_active": true, "kinetic_energy": "Cd 51%, Te 49%"}, {"frequency_cm-1": 208, "symmetry": "E (⊥ c)", "relative_intensity": 100, "raman_active": true, "kinetic_energy": "S 81%, Cd 19%", "motion": "stretches Cd–S"}, {"frequency_cm-1": 261, "symmetry": "A1 (∥ c)", "relative_intensity": 50, "raman_active": true, "kinetic_energy": "S 86%", "motion": "stretches Cd–S"}]}, "ground_state": {"method": "r²SCAN+rVV10", "program": "dft", "energy_above_hull_meV_per_atom": 52, "magnetic_order": "none"}, "notes_on_the_results": {"notes": ["The Born charges, as means over directions and each element's atoms, are 2.19 for Cd, −1.95 for Te and −2.44 for S.", "Spin–orbit coupling more than halves the gap in r²SCAN+rVV10, so these values, which leave it out, may be far off.", "The remaining notes are on the crystal's structure and ground state.", "Another structure of this formula, one from Alexandria in space group I-42d, lies 33 meV per atom below the crystal.", "In r²SCAN+rVV10, a gap as narrow as this crystal's is often half the real one, or less."]}, "run_times": {"this_property": ["r²SCAN+rVV10 finite-difference Γ-point phonons with their ground state (4 atoms, 450 k-points): 23 s on 16 vCPUs (AMD EPYC).", "r²SCAN DFPT permittivity and Born charges with their ground state (4 atoms, 450 k-points, further k-points of its own for the field's response): 45 s on 4 vCPUs (AMD EPYC 9R45).", "Together these used 9.1 vCPU-minutes."]}}